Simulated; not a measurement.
{"formula": "Nb2Ir2GaSb", "space_group": "I-42d", "property": "point defect", "of": {"defect": "O on Sb's site"}, "method": {"name": "HSE06 supercell at one k-point, with the atoms held where r²SCAN left them after a search in PBEsol, and corrected for its size", "program": "VASP 6.6.1, with our DFT code for the band gap and the permittivities, and pydefect 0.10.1 for the correction"}, "notes": ["Charges from +1 to −1 were calculated, in a supercell of 60 atoms whose images lie 11.4 Å apart. There, at one mean-value k-point, away from Γ, VASP relaxed 15 defect structures with PBEsol, and then, with r²SCAN, the best at each charge that the defect held. A relaxation stops, often at its first step in the second functional, once it is predicted to gain under 4 meV more in the first or 8 meV in the second, and that gain is counted. One that runs out of steps may have up to 50 meV left. The size correction (after Kumagai and Oba) uses a static permittivity of 28, from our DFT code's perturbation theory with r²SCAN. That functional gives this crystal a direct gap of only 0.55 eV, so the permittivity is a rough one, from a coarse k-mesh that avoids the points of high symmetry.", "Only the nearest neighbours are listed, so longer bonds may be left out.", "The remaining notes are on the crystal's structure and ground state.", "In an intermetallic compound, boride, carbide or silicide of a transition metal, the gap in r²SCAN can be too wide as well as too narrow."], "caution": "Some of these results are doubtful; see the notes after them.", "values": {"host_band_gap_eV": 0.97, "stable_charges": [0, -1], "further_charges_may_be_stable": true, "transition_levels": [{"charges": "0/-1", "above_valence_band_eV": null, "below_conduction_band_eV": null}]}, "structure": {"cell": {"a": 6.107, "c": 12.198}, "sites": [["Nb", "8c", 0, 0, 0.2445], ["Ir", "8d", 0.2458, 0.25, 0.125], ["Ga", "4a", 0, 0, 0], ["Sb", "4b", 0, 0, 0.5]], "relaxed_in": "r²SCAN", "starting_structure": "a calculated one from the Open Quantum Materials Database"}, "ground_state": {"method": "r²SCAN", "program": "our DFT code", "energy_above_hull_meV_per_atom": 0, "magnetic_order": "none"}, "notes_on_the_results": {"notes": ["VASP then ran HSE06 on two of the defect's structures and on the perfect cell, with the atoms held. Those are the states that were stable in r²SCAN or might become so, and the hybrid hasn't tested any other charge. The valence-band top is the perfect cell's highest level, moved by r²SCAN's step from its k-point to the true top, and the gap of 1.0 eV is HSE06's by our DFT code. These values leave out spin–orbit coupling, which narrows the ground state's gap by 0.02 eV.", "A carrier that is widely spread in r²SCAN isn't shown to be localised in the hybrid. In so small a cell its exchange with itself and the size correction then make its level too deep, so that isn't settled. In our tests such acceptors came out 0.15 to 0.35 eV deeper than measured.", "As the Fermi level rises through the gap, the defect's charge goes from 0 to −1. (0/−1) isn't settled, and came out 0.35 eV above the valence-band top and 0.62 eV below the conduction-band bottom. No positive state was found to be stable in the gap.", "Counting from the valence-band top, the study from r²SCAN's energies, in the same gap, has (0/−1) not settled.", "At a charge of 0, with one unpaired electron and 47% of the atoms' spin on two Nb and one O, it has 1 Ir at 2.03 Å and 3 Nb at 2.08 to 3.29 Å, where Sb had 4 Ir at 2.66 Å and 6 Nb at 3.05 to 3.12 Å (of which 3 Nb are now 3.80 to 4.39 Å away and 3 Ir are now 3.03 to 4.19 Å away), and lies 1.7 Å off the site. At a charge of −1, it has 3 Nb at 1.96 to 2.95 Å and 2 Ir at 2.29 to 2.32 Å, where Sb had 4 Ir at 2.66 Å and 6 Nb at 3.05 to 3.12 Å (of which 3 Nb are now 3.62 to 4.20 Å away and 2 Ir are now 3.13 to 3.77 Å away), and lies 1.3 Å off the site.", "At a charge of 0 the structure wasn't relaxed in the hybrid, and may spread the hole too far in so polar a crystal, so its level may be deeper.", "The study in r²SCAN has this doubt. By a count of its electrons it could be a donor, but no run at a positive charge gave a state that is counted. r²SCAN's valence band lies above HSE06's, and may cover a donor level. So any level near that band may be wrong, and a positive charge may be stable."], "on_the_method": {"known_error": "Twenty donors' levels were 0.13 eV from measured ones on average, but the eight deeper than 0.1 eV were 0.3 off and the worst 1.2."}}, "run_times": {"this_property": ["Our DFT code, r²SCAN single point (12 atoms, 36 k-points): 15 s on 4 vCPUs (Intel Xeon).", "Our DFT code, HSE06 single point with band energies (12 atoms, 75 k-points, bands at 4 k-points): 89 s on 16 vCPUs (AMD EPYC).", "Our DFT code, r²SCAN single point with band energies (12 atoms, 75 k-points, bands at 4 k-points): 15 s on 4 vCPUs (Intel Xeon).", "Our DFT code, r²SCAN DFPT permittivity and Born charges with their ground state (12 atoms, 32 k-points): 17 min on 4 vCPUs (Intel Xeon).", "Our DFT code, r²SCAN DFPT Γ-point phonons with their ground state (12 atoms, 32 k-points): 15 min on 16 vCPUs (Intel Xeon).", "pydefect, finite-size charge corrections, 14 runs: 2 s each on 4 vCPUs (AMD EPYC), summing to 28 s.", "Its runs, timed or not, include those on the perfect crystal, and the semilocal search for the defect's structures."]}}